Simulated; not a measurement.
{"formula": "BiMnO3", "space_group": "C2/c", "property": "relaxed structure and ground state", "method": {"name": "LDA", "program": "dft", "in_general": "The crystal is relaxed with density functional theory in a plane-wave PAW code, using LDA, the local density approximation, with spin. DFT starts from a learned potential's guess (PET-MAD or PET-OMat) where that lies near the starting structure, and from the starting structure too where the guess goes far. A few collinear magnetic orders are tried wherever a moment survives, and the relaxation keeps the starting symmetry unless such an order lowers it. All this is at 0 K, for perfectly ordered crystals, without zero-point energy, spin–orbit coupling, a Hubbard U or long-range dispersion forces.", "caveats": ["Spin–orbit coupling, which is left out, may narrow or close this gap. In our tests on 266 insulators with bismuth, pooled over methods from PBE and r²SCAN to hybrids and G₀W₀, it took 0.45 eV off the gap in the median, and up to 1.7.", "Its PAW files were made for PBE, and in tests two programs' LDA formation energies typically differed by 0.01 eV per atom, and by 0.02 in oxides."]}, "caution": "Some of these results are doubtful; see the notes after them.", "structure": {"cell": {"a": 9.355, "b": 5.372, "c": 9.499, "beta": 108.12}, "sites": [["Bi", "8f", 0.1315, 0.2277, 0.6246], ["Mn", "4c", 0.25, 0.25, 0], ["Mn", "4e", 0, 0.2379, 0.25], ["O", "8f", 0.0894, 0.1961, 0.0841], ["O", "8f", 0.1561, 0.4633, 0.3813], ["O", "8f", 0.1496, 0.0354, 0.8416]], "relaxed_in": "LDA", "starting_structure": "a calculated one from the Materials Project", "before_relaxation": {"space_group": "C2/c", "cell": {"a": 9.709, "b": 5.7, "c": 10, "beta": 110.85}, "sites": [["Bi", "8f", 0.137, 0.2177, 0.6236], ["Mn", "4c", 0.25, 0.25, 0], ["Mn", "4e", 0, 0.213, 0.25], ["O", "8f", 0.096, 0.1747, 0.079], ["O", "8f", 0.1464, 0.4334, 0.3716], ["O", "8f", 0.1494, 0.0433, 0.8344]]}}, "values": {"volume_Å3_per_atom": 11.34, "density_g_per_cm3": 9.13, "formation_energy_eV_per_atom": -1.625, "band_gap_eV": 0.11, "least_direct_gap_eV": 0.2, "magnetic_order": "antiferromagnetic", "net_spin_moment_μB_per_formula_unit": 0.0, "largest_atomic_spin_moment_μB": 3.35}, "notes_on_the_results": {"notes": ["Relaxed BiMnO₃: space group C2/c, 20 atoms in the primitive cell, 11.34 Å³ per atom, 9.13 g/cm³", "Neighbours: Bi has 8 O at 2.25 to 2.93 Å [3 more O at 3.09 to 3.15 Å]. Mn1 has 6 O (2 at 1.90, 2 at 1.93 and 2 at 1.95 Å) [MnO₆ octahedron, angles 85 to 95°]. Mn2 has 6 O (4 at 2.01 and 2 at 2.03 Å) [MnO₆ octahedron, angles 82 to 106°]. O1 has 2 Mn at 1.93 and 2.01 Å (151° apart) and 2 Bi at 2.32 and 2.38 Å. O2 has 2 Mn at 1.95 and 2.01 Å (161° apart) and 3 Bi (1 at 2.25, 1 at 2.71 and 1 at 2.90 Å). O3 has 2 Mn at 1.90 and 2.03 Å (152° apart) and 3 Bi (1 at 2.26, 1 at 2.57 and 1 at 2.93 Å). The shortest Bi–Mn distance is 3.17 Å, Bi–Bi 3.72 Å and Mn–Mn 3.81 Å.", "Formation energy: −1.625 eV per atom, from rhombohedral Bi (space group R-3m), α-Mn (space group I-43m) and O₂ molecules.", "Magnetism: antiferromagnetic, with no net moment. Spins are opposed in half of the Mn1–Mn2 pairs at 3.81 Å and in half at 3.90 Å. The spins form (001) layers 2.3 Å apart, two up and two down. The pairs that O bridges at over 140° are Mn–O–Mn at 3.81 Å (151 to 152°) and 3.90 Å (161°), half opposed. The moments within atomic spheres, whose radii are about 0.4 of each atom's shortest bond and so grow with it, are Mn1 ±2.54; Mn2 ±3.35; O1 ±0.04 and 0.00; O2 ±0.02 μB.", "This is the lowest state found from 16 collinear starts. On the structure relaxed from parallel spins, rougher runs with fewer k-points give the states these energies in meV per Mn, by the share of pairs that are opposed: parallel, 0; half of Mn1–Mn2 at 3.81 Å, none at 3.90 Å and 3/4 of Mn2–Mn2 at 5.39 Å, +14.6; 3/8 of Mn1–Mn2 at 3.81 Å, 1/4 at 3.90 Å and 44% of Mn2–Mn2 at 5.39 Å, +16.3; this order (half of Mn1–Mn2 at 3.81 Å, half at 3.90 Å and 1/4 of Mn2–Mn2 at 5.39 Å), +18.3; all of Mn1–Mn2 at 3.81 Å, all at 3.90 Å and none of Mn2–Mn2 at 5.39 Å, +164. With each relaxed and with the full k-points, this state lies 3.9 meV per Mn below parallel spins. The list leaves out further states, from +20 up.", "By our own fit to the orders' energies, the couplings compete. So a non-collinear order, which this search leaves out, is likely to be lower on the undistorted crystal, although this order's distortion can make up for that.", "This order shifts atoms by up to 0.03 Å, which is averaged out in the structure above. Before that averaging, Mn1 has 6 O at 1.87 to 1.96 Å; Mn2 has 6 O at 2.00 to 2.05 Å.", "Band gap (LDA): 0.11 eV, indirect, from the zone-boundary point k = (1, 0, −0.5) to the zone-boundary point k = (1, 0, 0). The least direct gap is 0.20 eV, at the zone-boundary point k = (1, 0, 0). Spin–orbit coupling, which is left out, may narrow or close this gap. In our tests on 266 insulators with bismuth, pooled over methods from PBE and r²SCAN to hybrids and G₀W₀, it took 0.45 eV off the gap in the median, and up to 1.7. Here k is in the reciprocal axes of the conventional cell."]}, "run_times": {"this_calculation": ["LDA single point, 9 runs (20 atoms): from 14 s (81 k-points, spin-polarised, light settings) to 38 s (48 k-points, spin-polarised) on 4 vCPUs (Intel Xeon), summing to 3.2 min.", "LDA single point, 20 runs (spin-polarised): from 6 s (20 atoms, 108 k-points, light settings) to 2.3 min (20 atoms, 480 k-points) on 16 vCPUs, summing to 9.7 min.", "LDA relaxation, 6 runs (spin-polarised): from 33 s (20 atoms, 192 k-points, 9 steps) to 3.1 min (40 atoms, 100 k-points, 9 steps) on 16 vCPUs, summing to 7.5 min.", "LDA single point with band energies, 3 runs (20 atoms, 480 k-points, spin-polarised): from 76 s (bands at 58 k-points) to 2.3 min (bands at 15 k-points) on 16 vCPUs, summing to 5.0 min.", "Together these used 6.1 vCPU-hours."]}}